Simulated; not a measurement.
{"formula": "Sc2TlP", "space_group": "R-3m", "property": "plasma frequency and Fermi velocity", "method": {"name": "r²SCAN", "program": "The DFT code and BoltzTraP2 26.3.1", "known_error": "In our tests on 28 metals, its plasma frequencies missed the measured ones by 13% in the median and were mostly too high, most of all in the magnets Fe and FeSn, at 1.7 and 2.6 times the measured."}, "notes": ["BoltzTraP2 interpolated the bands from 256 irreducible k-points. The sums over the Fermi surface are at 300 K, without spin–orbit coupling. The plasma frequency is Drude's, unscreened. All electrons are taken to have one mean free path λ, which isn't calculated. Correlations that make electrons heavier are left out."], "structure": {"cell": {"a": 3.669, "c": 22.663}, "sites": [["Sc", "6c", 0, 0, 0.232], ["Tl", "3a", 0, 0, 0], ["P", "3b", 0, 0, 0.5]], "relaxed_in": "r²SCAN", "starting_structure": "a calculated one from the Alexandria database"}, "values": {"plasma_frequency_eV": 3.91, "rms_fermi_velocity_1e5_m_per_s": 4.91, "resistivity_times_mean_free_path_1e-16_ohm_m2": 16.9, "lowest_plasma_frequency_eV": 2.99, "highest_plasma_frequency_eV": 4.3, "resistivity_times_mean_free_path_along_best_axis_1e-16_ohm_m2": 14.8, "resistivity_times_mean_free_path_along_worst_axis_1e-16_ohm_m2": 23.3}, "ground_state": {"method": "r²SCAN", "program": "dft", "energy_above_hull_meV_per_atom": 0, "magnetic_order": "none"}, "notes_on_the_results": {"notes": ["The plasma frequency is 4.30 eV in the ab plane and 2.99 along c, with a root mean square of 3.91. On their own k-mesh, these sums have 0.53 states per eV and atom at the Fermi level.", "The resistivity times λ is 14.8 × 10⁻¹⁶ Ω m² in the ab plane and 23.3 along c, with a harmonic mean of 16.9."]}, "run_times": {"this_property": ["r²SCAN single point with band energies, 3 runs (4 atoms, 578 k-points): from 14 s (bands at 104 k-points) to 23 s (bands at 320 k-points) on 4 vCPUs (Intel Xeon), summing to 57 s.", "BoltzTraP2, band interpolation and Boltzmann transport, 2 runs (4 atoms, 3 bands): 5 s (104 irreducible k-points) and 6 s (256 irreducible k-points) on 4 vCPUs (AMD EPYC).", "Together these used 4.5 vCPU-minutes."]}}